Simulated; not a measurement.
{"formula": "SrGaWO5", "space_group": "C2/c", "property": "band gap and magnetic moments under pressure", "method": {"name": "r²SCAN+U (U = 3 eV on W), from cells of slightly less and more volume with the shape and atoms relaxed, at 0 K", "program": "dft", "known_error": "In our tests of r²SCAN on nine mostly stiff crystals without moments, the gap's dE/d ln V was on average 1.0 eV from the measured one and its dE/dP 7 meV per GPa, though a soft crystal's error per GPa can be many times that, and those tests say nothing of a magnet's slopes."}, "notes": ["The slopes leave out spin–orbit coupling, which can change them.", "The remaining notes are on the crystal's structure and ground state.", "The gap in r²SCAN+U may be too narrow, but a U on Mo or W can also open a gap in a crystal that is really a metal.", "The magnetic orders were compared without spin–orbit coupling, which is strong on W, and can change which is lowest.", "r²SCAN+U can choose the wrong magnetic order, or give one to a crystal that really has none.", "A U can give moments to a compound with one d electron that really has none, as it does the metal SrVO₃, and VO₂, whose ions really pair."], "caution": "Some of these results are doubtful; see the notes after them.", "structure": {"cell": {"a": 6.904, "b": 9.228, "c": 7.52, "beta": 114.71}, "sites": [["Sr", "4e", 0, 0.3258, 0.25], ["Ga", "4e", 0, 0.6898, 0.25], ["W", "4a", 0, 0, 0], ["O", "4e", 0, 0.0573, 0.25], ["O", "8f", 0.0937, 0.2046, 0.5949], ["O", "8f", 0.2046, 0.4408, 0.9053]], "relaxed_in": "r²SCAN+U (U = 3 eV on W)", "starting_structure": "a calculated one from the Alexandria database"}, "values": {"gap_slope_with_pressure_meV_per_GPa": null, "gap_slope_with_log_volume_eV": null, "least_direct_gap_slope_with_log_volume_eV": 0.0, "log_moment_slope_with_log_volume": 0.04, "hydrostatic_bulk_modulus_GPa": 115}, "ground_state": {"method": "r²SCAN+U", "program": "dft", "energy_above_hull_meV_per_atom": 64, "band_gap_eV": 1.41, "band_gap_with_spin_orbit_eV": 1.33, "magnetic_order": "antiferromagnetic"}, "notes_on_the_results": {"notes": ["With 2% less and more volume (steps of 0.02 in ln V), and the shape and atoms relaxed, in the same magnetic order, the pressure changes by +2.33 and −2.25 GPa, which is a bulk modulus of 115 GPa. Each 1% of volume changes a by 0.62%, b by 0.23% and c by 0.37%, and the angles too.", "The r²SCAN+U gap changes by −50 meV when squeezed and by +6 meV when stretched. Those make no single slope, as the bottom of the conduction bands moves to another k-point when squeezed. The squeezed side alone gives a dE/d ln V of 2.51 eV and the stretched side 0.32, and neither counts as a result.", "The least direct gap changes by +1 meV when squeezed and by +1 meV when stretched, so its dE/d ln V is 0.00 eV and its dE/dP is 0.0 meV per GPa. The two sides differ, so that slope is rough.", "The integral of the spin density's size, which is 0.13 μB per atom, changes by −0.03% when squeezed and by +0.12% when stretched, so d ln m/d ln V is 0.04.", "A small strain leads to a lower energy, so the structure may be unstable, and these results are for it with its symmetry kept.", "A slope of under 1 eV in the volume is within the method's error, so even its sign is unsure.", "The remaining notes are on the crystal's structure and ground state.", "The lowest calculated mixture of competing phases rests on the fitted energy of W, with which that metal's compounds are usually off by 0.1 eV for each of its atoms, and seldom by over 0.3. Alloys and other metal-rich compounds of W are left out in r²SCAN+U, and one of them might lower the mixture."]}, "run_times": {"this_property": ["r²SCAN+U relaxation in a fixed cell, 7 runs (32 atoms, 90 k-points, spin-polarised): from 64 s (3 steps) to 2.0 min (5 steps) on 16 vCPUs (AMD EPYC), summing to 11 min.", "r²SCAN+U single point with band energies, 3 runs (32 atoms, 90 k-points, bands at 37 k-points, spin-polarised): 33 to 37 s each on 16 vCPUs, summing to 1.7 min.", "Together these used 3.3 vCPU-hours."]}}